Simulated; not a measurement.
{"formula": "P", "space_group": "P-3m1", "property": "orbital make-up of the electronic states", "method": {"name": "r²SCAN+rVV10, with Löwdin's projections of the states", "program": "our DFT code", "known_error": "In our tests on 61 crystals, our DFT code and VASP agreed within 0.05 eV on a centre and 1 point on a share nine times in ten, but another choice of orbitals often changes a share by 10 to 60% of itself, and typically moves a centre by 0.1 eV, or by 0.3 for an early metal's d and 0.7 for a metal's p."}, "notes": ["Our DFT code projects the states on free atoms' orbitals, made orthogonal by Löwdin's method, and our own script averages over energy, so counts and shares are approximate.", "A shell's centre is the mean energy of the middle 80% of its filled states, over all its element's atoms, and its marks are the means around their 10% and 90% points. Its count includes its share of the bonds, so a formally empty shell has one too.", "Energies are from the valence-band top, and states are counted down to −17 eV. A shell may have gaps between its marks, so its centre is a mean and needn't be a level. Weight in a distant band can pull a mark far out, and the centre too.", "The shares of the highest filled and the lowest empty state are means over any states that are degenerate with them. Those within 0.3 eV can differ, since a flatter band nearby can outweigh that state.", "The rest of the states lies in shells that aren't named, such as most elements' outer s, or in no orbital, as between the atoms."], "caution": "The crystal's structure or ground state is in some doubt; see the notes after the results.", "values": {"filled_shells": {"P 3p": {"electrons_per_atom": 3.2, "centre_eV": -4.7, "lower_mark_eV": -11.1, "upper_mark_eV": -1.8}}, "shares_within_0.3_eV_of_the_valence_band_top_percent": {"P 3p": 80, "the rest": 20}, "shares_within_0.3_eV_of_the_conduction_band_bottom_percent": {"P 3p": 76, "the rest": 24}, "shares_of_the_highest_filled_state_percent": {"P 3p": 80, "the rest": 20}, "shares_of_the_lowest_empty_state_percent": {"P 3p": 70, "the rest": 30}}, "structure": {"cell": {"a": 3.27, "c": 4.658}, "sites": [["P", "2d", "1/3", "2/3", 0.1317]], "relaxed_in": "r²SCAN+rVV10", "starting_structure": "a calculated one from the Alexandria database"}, "ground_state": {"method": "r²SCAN+rVV10", "program": "our DFT code", "energy_above_hull_meV_per_atom": 53, "magnetic_order": "none"}, "notes_on_the_results": {"notes": ["The remaining notes are on the crystal's structure and ground state.", "The crystal lies 53 meV per atom above another structure of this formula, in space group P2/c.", "In r²SCAN+rVV10, a gap as narrow as this crystal's is often half the real one, or less."]}, "run_times": {"this_property": ["Our DFT code, r²SCAN+rVV10 single point with density of states (2 atoms, 700 k-points, 4,800-point k-mesh for the density of states): 5 s on 4 vCPUs (AMD EPYC)."]}}